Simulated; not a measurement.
{"formula": "MnAl2Te4", "space_group": "Pnma", "property": "magnetic ground state among collinear orders", "method": {"name": "r²SCAN+rVV10", "program": "dft", "known_error": "On insulators without a U in our tests, it told rightly whether a magnet has a net moment or is an antiferromagnet in 124 of 135, missed measured ordered moments by 0.4 μB on average, and gave an order to 9 of 22 that really have none. Its competing phases and elements may have used any of our builds. Put on one zero, their energies agreed within 0.13 meV per atom in nine of ten, but about one magnetic run in fifty ended in another state."}, "notes": ["The moments are spins alone, and a site's is that within a sphere whose radius is about 0.4 of its atom's shortest bond.", "The values with spin–orbit coupling rest on a further run, with no atom moved and the spins started along c. All the others leave it out.", "Without a U, the gap in r²SCAN+rVV10 of a compound with moments on an open d shell can be several times too narrow."], "caution": "Some of these results are doubtful; see the notes after them.", "values": {"magnetic_order": "antiferromagnetic", "kind_of_order_is_decided_in_this_method": true, "net_moment_μB_per_formula_unit": 0.0, "site_moments_μB": {"Mn": [4.41, -4.41]}, "with_spin_orbit": {"sizes_of_spin_moments_μB": {"Mn": 4.41}}, "without_it_on_the_same_k_points": {"sizes_of_spin_moments_μB": {"Mn": 4.42}}, "list_of_orders": [{"order": "the ground state's order (spins opposed in none of the Mn–Mn pairs at 4.20 Å, all at 5.24 Å, none at 7.04 Å and all at 11.00 Å)", "energy_meV_per_magnetic_atom": -37}, {"order": "spins opposed in none of the Mn–Mn pairs at 4.20 Å, all at 5.24 Å, none at 7.04 Å and none at 11.00 Å", "energy_meV_per_magnetic_atom": -36}, {"order": "spins opposed in all of the Mn–Mn pairs at 4.20 Å, half at 5.24 Å, none at 7.04 Å and half at 11.00 Å", "energy_meV_per_magnetic_atom": -29}, {"order": "spins opposed in all of the Mn–Mn pairs at 4.20 Å, half at 5.24 Å, all at 7.04 Å and half at 11.00 Å", "energy_meV_per_magnetic_atom": -26}, {"order": "parallel spins", "energy_meV_per_magnetic_atom": 0}]}, "structure": {"cell": {"a": 27.659, "b": 4.192, "c": 7.028}, "sites": [["Mn", "4c", 0.1917, 0.25, 0.154], ["Al", "4c", 0.3495, 0.25, 0.044], ["Al", "4c", 0.453, 0.25, 0.4266], ["Te", "4c", 0.0052, 0.25, 0.7533], ["Te", "4c", 0.1062, 0.25, 0.3949], ["Te", "4c", 0.2659, 0.25, 0.8758], ["Te", "4c", 0.3584, 0.25, 0.4191]], "relaxed_in": "r²SCAN+rVV10", "starting_structure": "a guess, made by putting other elements into another crystal's structure, and relaxing or resizing it with learned potentials"}, "ground_state": {"method": "r²SCAN+rVV10", "program": "dft", "energy_above_hull_meV_per_atom": 21}, "notes_on_the_results": {"notes": ["By their coarse meshes of k-points, the list's energies can be several meV off.", "The crystal lies 21 meV per atom above another structure of this formula, one built by analogy with a form of MnIn₂Te₄, in space group I-4.", "Another structure of this formula, one from the Materials Project in space group I-42m, lies 10 meV per atom below the crystal.", "Spins are parallel out to 4.19 Å, and opposed in all of the Mn–Mn pairs at 5.21 Å and in none at 7.03 Å. The spins form alternating (100) layers, 3.2 to 10.6 Å apart.", "This is the lowest state found from nine collinear starts. The list's distances and energies, per Mn, are from rougher runs with fewer k-points, on the structure relaxed from parallel spins. With the two compared states relaxed and with the full k-points, this state lies 39 meV per Mn below parallel spins. The list leaves out further states, from −24 up."]}}